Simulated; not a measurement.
{"material": "R32 Ni₃Se₂(10-11) on I4/mcm Hf₂Ge(101)", "family": "joints between two conductors", "design": {"substrate": "Hf2Ge", "film": "Ni3Se2", "fit": 1}, "method": "One abrupt interface between two stoichiometric slabs in vacuum, at 0 K, with the film strained to the substrate. Indices are on the axes of each space group's standard setting. Each crystal was relaxed beforehand in r²SCAN+rVV10 in VASP. The learned potential PET-MAD ranked its faces and endings, and with D3 chose the arrangement, and but for magnetic metals and some other magnets set the film's thinning and inner displacements and each slab's far face, which DFT holds as they are. r²SCAN+rVV10 in our DFT code (PAW, 480 eV, dipole correction) relaxed up to 6 Å on each side of the interface, and the same atoms of each slab alone, for up to three pairs of endings. The values are those of the pair with the highest work of separation less the cost of its two cuts, which is the potential's less what the bare slabs gain in DFT.", "check_against_measurements": {"summary": "The works were compared with published values for 30 pairs. The 6 pairs of solid elements, whose values rest on estimated surface energies, were 0.27 J/m² off (root mean square), but the 24 of a metal on a carbide, nitride or boride, mostly measured as liquid drops and then raised by 28% (the median by which the solid metals' calculated surface energies exceed their liquids' measured surface tensions), were 1.3 J/m² too high on average, and their differences hardly beat predicting none (1.15 against 1.26 J/m²). The work functions of 41 faces, nearly all of elements, were 0.31 eV off, and 0.11 eV too low on average. Works between other compounds, and the distance, are unchecked. About a fifth of the library was added after this comparison: most of its magnets, ordered alloys and semimetals, every crystal of over 24 atoms, and those with Pr, Nd or a noble gas.", "properties": {"work of separation": {"bar": "missed, with an error in a change of 1.18 J/m², against a bar of 0.45 and 1.44 for predicting no change", "least_change_taken_as_resolved": "1.45 J/m²"}, "contact potential": {"bar": "missed, with an error in a change of 0.41 eV, against a bar of 0.30 and 0.82 for predicting no change", "least_change_taken_as_resolved": "0.45 eV"}}}, "warnings": ["Nothing tests how far the two crystals would react in time, or whether this interface could be grown. Other faces, endings or oxygen contents can give very different values."], "caution": "Some of these results are doubtful; see the notes after them.", "substrate": {"formula": "Hf2Ge", "space_group": "I4/mcm", "lattice_lengths_A": [6.576, 6.576, 5.258], "face": "(101)", "cells_in_the_ending": 1, "outer_planes_before_relaxing": "Hf, Ge at 0.4 Å, Hf at 0.8 Å, Hf at 2.1 Å", "on_the_relaxed_bare_face": "each element's outermost atom lies at a depth of 0.0 Å for Hf and 0.0 Å for Ge", "bare_work_function_eV": 3.57}, "film": {"formula": "Ni3Se2", "space_group": "R32", "lattice_lengths_A": [5.96, 5.96, 7.173], "face": "(10-11)", "cells_in_the_ending": 1, "outer_planes_before_relaxing": "NiSe, Ni at 1.1 Å, NiSe at 2.1 Å", "on_the_relaxed_bare_face": "each element's outermost atom lies at a depth of 0.0 Å for Se and 0.3 Å for Ni", "note": "The lattice lengths are the unstrained crystal's, and the bare levels the strained film's.", "bare_work_function_eV": 4.66}, "fit": "6 cells of Ni₃Se₂(10-11) on 4 of Hf₂Ge(101), with [1-10-1] along [10-1], in 110.7 Å² and 162 atoms; the film is strained by +4.7% and +0.4% in the plane and −2.1% along its normal", "values": {"work_of_separation_J_per_m2": 2.88, "shortest_distance_across_A": 2.28, "contact_potential_eV": 1.09}, "standard_errors": {}, "definitions": {"work_of_separation_J_per_m2": "The energy to part the interface into two relaxed slabs, with the film still strained.", "shortest_distance_across_A": "The shortest distance between an atom of the substrate and one of the film.", "contact_potential_eV": "The film's work function less the substrate's, on the bare faces that join."}, "search": ["the learned potential PET-MAD, with D3's dispersion, relaxed 32 placings, and has a work of separation of 2.96 J/m² for this one", "Hf₂Ge ends, before relaxing and in one cell of its face, in Hf, Ge at 0.4 Å, Hf at 0.8 Å, Hf at 2.1 Å", "Ni₃Se₂ ends, before relaxing and in one cell of its face, in NiSe, Ni at 1.1 Å, NiSe at 2.1 Å", "Ni₃Se₂ is chiral, and the search may have laid it in either hand"], "other_endings": [], "bonding": "shortest distance across 2.28 Å (Ni–Ge, the film's atom first); contacts within 1.17 times their covalent radii and 0.7 Å of both atoms' shortest: Ni–Ge 7.2 per nm² at 2.28–2.78 Å, Ni–Hf 27.1 per nm² at 2.56–3.21 Å, Se–Hf 8.1 per nm² at 2.58–3.05 Å", "structure": {"cell_A": [[6.635, 5.182, 0.0], [-8.095, 10.365, 0.0], [0.0, 0.0, 35.84]], "symbols": "Hf Ge Hf Hf Ge Hf Hf Ge Hf Hf Ge Hf Hf Ge Hf Hf Ge Hf Hf Ge Hf Hf Ge Hf Hf Ge Hf Hf Ge Hf Hf Ge Hf Hf Ge Hf Hf Ge Hf Hf Ge Hf Hf Ge Hf Hf Ge Hf Hf Ge Hf Hf Ge Hf Hf Ge Hf Hf Ge Hf Hf Ge Hf Hf Ge Hf Hf Ge Hf Hf Ge Hf Se Ni Ni Ni Se Se Ni Ni Ni Se Se Ni Ni Ni Se Se Ni Ni Ni Se Se Ni Ni Ni Se Se Ni Ni Ni Se Se Ni Ni Ni Se Se Ni Ni Ni Se Se Ni Ni Ni Se Se Ni Ni Ni Se Se Ni Ni Ni Se Se Ni Ni Ni Se Se Ni Ni Ni Se Se Ni Ni Ni Se Se Ni Ni Ni Se Se Ni Ni Ni Se Se Ni Ni Ni Se Se Ni Ni Ni Se", "substrate_atoms": 72, "positions_from_the_learned_potential_A": [[1.76, 8.32, 6.52], [-3.62, 5.62, 6.58], [-0.99, 6.29, 7.24], [-0.9, 8.94, 8.38], [1.79, 9.76, 8.83], [-3.43, 6.97, 9.18], [-0.93, 6.32, 10.48], [0.48, 8.72, 10.86], [-2.19, 9.51, 11.26], [-3.48, 6.92, 12.52], [-0.82, 7.72, 12.9], [0.61, 10.12, 13.29], [-2.24, 9.48, 14.54], [-2.1, 6.69, 14.99], [0.6, 7.48, 15.27], [0.59, 10.09, 16.81], [-3.38, 5.65, 17.13], [-2.1, 8.2, 17.36], [-3.58, 8.32, 6.52], [-2.33, 10.8, 6.58], [0.3, 11.47, 7.24], [-6.24, 8.94, 8.38], [-3.55, 9.76, 8.83], [-2.14, 12.15, 9.18], [0.36, 11.5, 10.48], [-4.86, 8.72, 10.86], [-0.9, 14.69, 11.26], [-2.18, 12.1, 12.52], [0.49, 12.91, 12.91], [-4.73, 10.12, 13.3], [-0.93, 14.67, 14.6], [-0.78, 11.85, 14.96], [-4.75, 7.49, 15.35], [-4.8, 10.17, 16.72], [-2.19, 10.9, 16.95], [-0.69, 13.21, 17.37], [-2.29, 13.5, 6.52], [0.43, 0.43, 6.58], [-5.04, 11.47, 7.24], [3.15, 3.76, 8.38], [5.84, 4.58, 8.83], [0.62, 1.79, 9.18], [-4.98, 11.5, 10.48], [-3.57, 13.9, 10.86], [1.86, 4.33, 11.26], [0.57, 1.73, 12.51], [3.22, 2.53, 12.91], [4.66, 4.92, 13.3], [1.8, 4.31, 14.59], [-6.14, 11.87, 14.96], [-3.45, 12.69, 15.3], [4.66, 4.91, 16.73], [-7.45, 10.76, 17.24], [2.05, 2.88, 17.36], [0.47, 3.14, 6.52], [1.72, 5.62, 6.58], [4.35, 6.29, 7.24], [-2.19, 3.76, 8.38], [0.5, 4.58, 8.83], [1.91, 6.97, 9.18], [4.41, 6.32, 10.48], [-0.81, 3.54, 10.86], [3.15, 9.51, 11.26], [1.87, 6.92, 12.51], [4.52, 7.72, 12.92], [-0.7, 4.93, 13.31], [3.1, 9.48, 14.61], [3.26, 6.67, 14.96], [-0.68, 2.27, 15.31], [-0.69, 4.93, 16.69], [1.92, 5.62, 17.14], [3.31, 8.05, 17.35], [-1.62, 3.82, 29.32], [2.37, 4.19, 29.02], [0.09, 5.1, 28.2], [0.55, 1.13, 27.13], [1.43, 3.32, 27.14], [-1.43, 3.71, 25.13], [2.38, 3.95, 25.11], [0.19, 5.05, 24.08], [0.57, 1.1, 23.05], [1.49, 3.26, 23.09], [-1.6, 3.74, 21.17], [2.29, 3.98, 21.04], [0.72, 5.09, 19.21], [-1.98, 4.45, 18.99], [0.87, 2.81, 19.65], [-7.02, 10.73, 29.32], [-3.03, 11.1, 29.02], [-5.3, 12.01, 28.2], [-4.85, 8.04, 27.13], [-3.97, 10.23, 27.14], [-6.83, 10.62, 25.13], [-3.02, 10.86, 25.11], [-5.2, 11.96, 24.08], [-4.8, 8.06, 23.07], [-3.87, 10.25, 23.0], [-6.93, 10.52, 20.99], [-2.95, 11.0, 20.88], [-5.22, 11.86, 19.67], [-0.75, 2.35, 17.88], [-4.39, 9.59, 19.3], [-4.32, 7.27, 29.32], [-0.33, 7.64, 29.02], [-2.6, 8.56, 28.2], [-2.15, 4.58, 27.13], [-1.27, 6.77, 27.14], [-4.13, 7.16, 25.13], [-0.32, 7.41, 25.11], [-2.5, 8.51, 24.08], [-2.2, 4.66, 23.13], [-1.18, 6.76, 23.07], [-4.06, 7.04, 21.12], [-0.19, 7.43, 21.07], [-2.5, 8.45, 20.02], [-4.71, 7.52, 17.93], [-1.17, 6.58, 19.22], [1.7, 6.41, 29.32], [-0.95, 1.59, 29.02], [3.41, 7.69, 28.2], [3.86, 3.72, 27.13], [4.75, 5.91, 27.14], [1.88, 6.3, 25.13], [-0.94, 1.36, 25.11], [3.51, 7.64, 24.08], [3.88, 3.72, 23.02], [4.85, 5.87, 23.01], [1.86, 6.23, 21.07], [-0.82, 1.48, 20.94], [3.39, 7.72, 20.08], [0.51, 7.41, 17.82], [4.51, 6.01, 19.09], [-3.7, 13.32, 29.32], [-6.35, 8.5, 29.02], [-1.99, 14.6, 28.2], [-1.53, 10.63, 27.13], [-0.65, 12.82, 27.14], [-3.51, 13.21, 25.13], [-6.34, 8.27, 25.11], [-1.88, 14.55, 24.08], [-1.54, 10.69, 23.07], [-0.52, 12.83, 23.04], [-3.75, 13.3, 20.8], [-6.06, 8.35, 20.92], [-2.05, 14.63, 19.35], [-3.52, 12.79, 17.92], [-1.12, 12.49, 19.81], [-1.0, 9.86, 29.32], [-3.65, 5.05, 29.02], [0.71, 11.15, 28.2], [1.16, 7.17, 27.13], [2.05, 9.37, 27.14], [-0.81, 9.75, 25.13], [-3.64, 4.82, 25.11], [0.81, 11.1, 24.08], [1.19, 7.16, 23.09], [2.08, 9.33, 23.09], [-0.83, 9.7, 21.14], [-3.71, 4.78, 21.02], [0.93, 11.23, 19.74], [-1.21, 10.31, 18.91], [1.62, 9.06, 19.2]], "relaxed_positions_A": [[1.76, 8.32, 6.52], [-3.62, 5.62, 6.58], [-0.99, 6.29, 7.24], [-0.9, 8.94, 8.38], [1.79, 9.76, 8.83], [-3.43, 6.97, 9.18], [-0.93, 6.32, 10.48], [0.48, 8.72, 10.86], [-2.19, 9.51, 11.26], [-3.48, 6.91, 12.54], [-0.82, 7.71, 12.91], [0.61, 10.1, 13.31], [-2.23, 9.46, 14.57], [-2.1, 6.66, 15.02], [0.59, 7.48, 15.29], [0.57, 10.09, 16.81], [-3.39, 5.61, 17.15], [-2.08, 8.18, 17.38], [-3.58, 8.32, 6.52], [-2.33, 10.8, 6.58], [0.3, 11.47, 7.24], [-6.24, 8.94, 8.38], [-3.55, 9.76, 8.83], [-2.14, 12.15, 9.18], [0.36, 11.5, 10.48], [-4.86, 8.72, 10.86], [-0.9, 14.69, 11.26], [-2.18, 12.1, 12.54], [0.48, 12.89, 12.93], [-4.74, 10.11, 13.32], [-0.92, 14.65, 14.62], [-0.8, 11.84, 14.99], [-4.76, 7.48, 15.36], [-4.81, 10.15, 16.69], [-2.2, 10.87, 16.99], [-0.68, 13.19, 17.4], [-2.29, 13.5, 6.52], [0.43, 0.43, 6.58], [-5.04, 11.47, 7.24], [3.15, 3.76, 8.38], [5.84, 4.58, 8.83], [0.62, 1.79, 9.18], [-4.98, 11.5, 10.48], [-3.57, 13.9, 10.86], [1.86, 4.33, 11.26], [0.57, 1.73, 12.52], [3.23, 2.53, 12.93], [4.66, 4.92, 13.32], [1.81, 4.3, 14.6], [-6.16, 11.87, 14.98], [-3.46, 12.67, 15.33], [4.66, 4.9, 16.72], [-7.45, 10.75, 17.25], [2.05, 2.87, 17.41], [0.47, 3.14, 6.52], [1.72, 5.62, 6.58], [4.35, 6.29, 7.24], [-2.19, 3.76, 8.38], [0.5, 4.58, 8.83], [1.91, 6.97, 9.18], [4.41, 6.32, 10.48], [-0.81, 3.54, 10.86], [3.15, 9.51, 11.26], [1.86, 6.91, 12.53], [4.52, 7.71, 12.93], [-0.69, 4.92, 13.31], [3.1, 9.46, 14.63], [3.25, 6.65, 14.98], [-0.7, 2.27, 15.32], [-0.69, 4.92, 16.71], [1.92, 5.58, 17.14], [3.32, 8.01, 17.38], [-1.67, 3.82, 29.39], [2.31, 4.18, 29.08], [0.04, 5.1, 28.27], [0.49, 1.12, 27.19], [1.38, 3.32, 27.2], [-1.49, 3.71, 25.19], [2.32, 3.95, 25.17], [0.14, 5.05, 24.15], [0.53, 1.09, 23.11], [1.44, 3.26, 23.15], [-1.63, 3.71, 21.25], [2.29, 4.0, 21.08], [0.77, 5.1, 19.26], [-1.95, 4.41, 19.05], [0.88, 2.81, 19.71], [-7.07, 10.73, 29.39], [-3.08, 11.09, 29.08], [-5.35, 12.01, 28.27], [-4.9, 8.03, 27.19], [-4.02, 10.23, 27.2], [-6.88, 10.62, 25.19], [-3.07, 10.86, 25.17], [-5.25, 11.96, 24.15], [-4.84, 8.05, 23.14], [-3.92, 10.24, 23.07], [-6.96, 10.51, 21.04], [-2.98, 10.97, 20.93], [-5.18, 11.88, 19.75], [-0.72, 2.36, 17.89], [-4.42, 9.6, 19.3], [-4.37, 7.27, 29.39], [-0.38, 7.64, 29.08], [-2.66, 8.56, 28.27], [-2.2, 4.58, 27.19], [-1.32, 6.77, 27.2], [-4.18, 7.16, 25.19], [-0.37, 7.41, 25.17], [-2.56, 8.51, 24.15], [-2.25, 4.64, 23.2], [-1.22, 6.75, 23.14], [-4.09, 7.04, 21.16], [-0.19, 7.38, 21.11], [-2.54, 8.44, 20.02], [-4.69, 7.53, 17.91], [-1.16, 6.55, 19.24], [1.65, 6.41, 29.39], [-1.0, 1.59, 29.08], [3.36, 7.69, 28.27], [3.81, 3.72, 27.19], [4.69, 5.91, 27.2], [1.83, 6.3, 25.19], [-0.99, 1.36, 25.17], [3.46, 7.64, 24.15], [3.82, 3.72, 23.09], [4.81, 5.88, 23.08], [1.88, 6.26, 21.16], [-0.82, 1.49, 21.01], [3.37, 7.74, 20.09], [0.55, 7.38, 17.86], [4.51, 6.04, 19.11], [-3.75, 13.32, 29.39], [-6.4, 8.5, 29.08], [-2.04, 14.6, 28.27], [-1.59, 10.63, 27.19], [-0.7, 12.82, 27.2], [-3.56, 13.21, 25.19], [-6.39, 8.27, 25.17], [-1.94, 14.55, 24.15], [-1.58, 10.67, 23.14], [-0.56, 12.81, 23.11], [-3.75, 13.29, 20.91], [-6.04, 8.35, 20.96], [-2.07, 14.62, 19.35], [-3.51, 12.82, 17.93], [-1.12, 12.5, 19.85], [-1.05, 9.86, 29.39], [-3.7, 5.05, 29.08], [0.66, 11.15, 28.27], [1.11, 7.17, 27.19], [2.0, 9.36, 27.2], [-0.87, 9.75, 25.19], [-3.69, 4.82, 25.17], [0.76, 11.1, 24.15], [1.14, 7.17, 23.17], [2.03, 9.34, 23.15], [-0.91, 9.63, 21.19], [-3.72, 4.78, 21.03], [0.96, 11.27, 19.7], [-1.21, 10.32, 18.97], [1.61, 9.06, 19.23]], "largest_force_eV_per_A": 0.027}, "notes_on_the_results": {"warnings": ["The joined cell has rearranged, moving an atom of Ni in Ni₃Se₂ by 2.1 Å, and another search could end elsewhere.", "The crystals have begun to react or mix, and the values include that. These atoms have lost at least half of their shortest bonds to their own crystal, and are bonded to the other: 3 Ni of Ni₃Se₂ (from Ni to Ge) and 1 Ni of Ni₃Se₂ (from Se to Ge)."]}, "run_times": ["structure search with the learned potential PET-MAD and D3 (162 atoms): 383 s on 16 vCPUs (AMD EPYC).", "r²SCAN+rVV10 relaxation of a slab in our DFT code, 3 runs (72 to 162 atoms): 245 to 695 s each on 16 vCPUs (Intel Xeon).", "r²SCAN+rVV10 single point of a slab in our DFT code (162 atoms): 476 s on 60 vCPUs (Intel Xeon).", "r²SCAN+rVV10 single point of a slab in our DFT code, 2 runs (72 to 90 atoms): 245 to 389 s each on 16 vCPUs (Intel Xeon)."]}